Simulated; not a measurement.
{"property": "hyperfine couplings of a paramagnetic defect, as ESR and ENDOR would see them", "host": "β-Si₃N₄", "formula": "Si3N4", "defect": "Ge on a site of Si next to a vacancy of Si", "symbol": "Ge_Si–v_Si", "charge": -1, "spin_S": "1/2", "method": "Every coupling is calculated by DFT, and not measured, in the plane-wave PAW program VASP 6.6.1 (a patched build), with the tensors as in Szász, Hornos, Marsman and Gali (Phys. Rev. B 88, 075202). Each is under its method's name: the screened hybrid HSE06; DD-PBE0, an unscreened hybrid with a share of 1/ε∞ = 0.248 of exact exchange (with ε∞ from r²SCAN in our DFT code); the meta-GGA r²SCAN; or the GGA PBEsol. With less exact exchange a trapped carrier tends to spread further. The cell has 168 sites, on r²SCAN's lattice from our DFT code, with the Γ point alone, a cutoff of 400 eV and the PAW files Ge_d_GW, N and Si_GW. The starting structure and the spin came from an earlier search over sites, shapes and spins, in r²SCAN and HSE06 in our DFT code. HSE06 relaxed it at that spin, aiming at forces under 0.05 eV/Å. Each method was then made self-consistent at that one structure and spin, from HSE06's orbitals. The contact term includes VASP's perturbative term for the core's polarisation at N, which VASP finds with a GGA's potential in every method. It leaves out the frozen core's polarisation at Ge and Si. The calculation is scalar-relativistic, with no spin–orbit coupling, and so has no g shift and no orbital term. It has no vibrations either. Nuclear spins, moments and abundances are from EasySpin's table, after Stone (IAEA INDC(NDS)-0658 and 0650).", "lab_check": "For nuclei other than transition-metal guests' own, the method passed its check against 73 measured couplings of 45 centres: HSE06's median error in a coupling's size was 7%, with 65 within 30%. DD-PBE0's was 7%, r²SCAN's 10% and PBEsol's 19%. HSE06's median error in 16 measured quadrupole couplings' sizes was 8%, and 58 of 71 centres had the point group of their source's model. Signs weren't checked, and many of the measured values were read from abstracts or from others' tables. Another 8 measured centres have no finished calculation.", "known_error": "In tests in HSE06 on a few centres, the largest coupling of the atom with the most spin changed by up to 7% in a cell twice as large (5 centres, in SiC, AlN, Si₃N₄ and HfO₂), by up to 3% with a higher cutoff and finer grids (9 centres), and by under 1% when relaxed further (10). In the first two of those tests, weaker couplings changed by up to 11% and 6%. All of those were at the Γ point. For five more centres in smaller cells of InGaZnO₄, In₂O₃ and ZnO, three of them at a mean-value point, the higher cutoff and finer grids changed none by over 4%. In narrower gaps the spin reaches further, and the errors are larger: for Se⁺ in Si, in PBEsol, 512 sites on a mesh changed the nearest Si's coupling by about 20%, and a weaker one by over a factor of two. Each PAW file was tested on a few small radicals or free ions, against all-electron X2C in PySCF in the same functional, with the coupling's operator by our own code. Each isotope below has VASP's error in a for the worst test with s-like spin, and for the worst with pure p or d spin, whose a comes from polarisation alone, where there was such a test. Those errors are percentages of the all-electron HSE06 value, and a positive one lies on the side away from zero. With p or d spin, much of r²SCAN's and PBEsol's difference from HSE06 in a is this error in the core's treatment, so b and the atoms' spins compare the functionals more fairly. The field gradients weren't tested in that way. Quadrupole couplings of B, Zn, Ga, Ge and In may be somewhat off. Searching 61 defects again, with three times the random moves, found a lower state at 7 of their 183 stable charges (4%).", "definitions": "Couplings are for H = S·A·I, with the state's whole spin S, and include the sign of the isotope's magnetic moment. The isotropic part a is the contact term. The axial part b is half of the dipolar principal value of largest size, so an axial tensor has a + 2b along its axis and a − b across it. At g = 2, 28.0 MHz splits a line by 1 mT. Vzz is the electric field gradient's principal value of largest size, and η is |Vxx − Vyy|/|Vzz|. In the methods other than HSE06, b and Vzz are from the principal values whose axes lie nearest to HSE06's. An atom's spin is the net spin, in electrons, of all the space that is nearer to it than to any other atom, so a vacancy's is shared among its neighbours. The parts by angular momentum are those within its PAW sphere, which misses much of a diffuse orbital and can take in some of a neighbour's. Places are in Å from the defect's middle. They and the axes are in the Cartesian frame of the primitive cell below. A small v is a vacancy.", "structure_in_HSE06": {"in_words": "One N lies between the sites, with 1 N at 1.48 Å, 1 Si at 1.76 Å and 1 Ge at 1.80 Å. One Ge lies 0.97 Å from a 4-fold site of Si, with 4 N at 1.80 to 1.87 Å. A 4-fold site of Si is empty, 2.81 Å from the N and 2.28 Å from the Ge. A 3-fold site of N is empty, 1.09 Å from the N and 1.60 Å from the Ge. The two empty sites are 1.73 Å apart. Those two atoms are 1.80 Å apart. A host's atom between the sites, with an empty site beside it, has sometimes just swung aside, with its bonds whole.", "atoms_as_element_x_y_z_spin": ["N 1.14 -0.58 0.01 0.00", "Ge -0.62 -0.97 -0.01 0.00", "N 1.87 -1.86 0.00 0.00", "Si 2.18 0.84 0.00 0.00", "N -2.22 0.01 0.01 0.00", "N -0.89 2.30 -1.52 0.03", "N -0.73 -1.97 -1.54 0.00", "N -0.73 -1.97 1.53 0.00", "N -1.11 2.35 1.64 0.80"]}, "spin_on_all_atoms_by_element": {"HSE06": {"Ge": 0.0, "N": 0.98, "Si": 0.02}, "DD-PBE0": {"Ge": 0.0, "N": 0.98, "Si": 0.02}, "r²SCAN": {"Ge": 0.0, "N": 0.99, "Si": 0.01}, "PBEsol": {"Ge": 0.0, "N": 0.97, "Si": 0.03}}, "isotopes": {"¹⁴N": {"I": "1", "γ/2π_MHz/T": 3.078, "Q_barn": 0.02044, "natural_abundance_percent": 99.632, "tests_on_radicals": {"with s-like spin": {"all_electron_a_in_HSE06_MHz": 127, "VASP's_error_percent": {"HSE06": 2, "r²SCAN": 13, "PBEsol": 5}}, "with pure p spin": {"all_electron_a_in_HSE06_MHz": 26.2, "VASP's_error_percent": {"HSE06": 6, "r²SCAN": 67, "PBEsol": 22}}, "VASP's_error_in_b_in_HSE06_percent": 3}}, "⁷³Ge": {"I": "9/2", "γ/2π_MHz/T": -1.49, "Q_barn": -0.19, "natural_abundance_percent": 7.73, "tests_on_radicals": {"with s-like spin": {"all_electron_a_in_HSE06_MHz": -209, "VASP's_error_percent": {"HSE06": -3, "r²SCAN": -4, "PBEsol": 0}}, "with pure p spin": {"all_electron_a_in_HSE06_MHz": -60.2, "VASP's_error_percent": {"HSE06": -12, "r²SCAN": -18, "PBEsol": 1}}, "VASP's_error_in_b_in_HSE06_percent": -1}}, "²⁹Si": {"I": "1/2", "γ/2π_MHz/T": -8.465, "natural_abundance_percent": 4.6832, "tests_on_radicals": {"with s-like spin": {"all_electron_a_in_HSE06_MHz": -416, "VASP's_error_percent": {"HSE06": 1, "r²SCAN": -5, "PBEsol": 2}}, "with pure p spin": {"all_electron_a_in_HSE06_MHz": -145, "VASP's_error_percent": {"HSE06": 3, "r²SCAN": -15, "PBEsol": 8}}, "VASP's_error_in_b_in_HSE06_percent": -1}}}, "about_the_shells": "No symmetry was imposed on the runs. The approximate point group has those of the crystal's operations that keep the nearby atoms within 0.07 Å (0.2 Å in a flexible network, if its bonds match), and the main spins and their couplings within 15%, in HSE06 or on a mesh if one was run. Spins and tensors are averaged over it, since the supercell and its k-point often have less symmetry than the defect. Where they split like nuclei by more than that, the group found is too low. A shell is the nuclei of one element that lie about as far from the defect's middle and whose principal values match within about 5% of the largest, by symmetry or by chance. Its values are their mean, and its place, neighbours and axis are those of one of them. Only the defect's own atoms, those with the most spin and the most strongly coupled are given, and none that lies nearly as close to the defect's image in the next cell. The values are for one frozen structure, whose spin can be gathered on fewer atoms than ESR finds. A real centre that hops or tunnels between like distortions shows their average, and one on another of the host's sites may differ.", "approximate_point_group": "C1", "shells": [{"nucleus": "¹⁴N", "count": 1, "role": "the defect's own", "place_Å": "1.14 -0.58 0.01", "from_the_nearest_atom_with_the_most_spin_Å": 4.04, "neighbours": "1 N at 1.48 Å, 1 Si at 1.76 Å and 1 Ge at 1.80 Å", "spin_on_each_atom": {"HSE06": 0.0, "DD-PBE0": 0.0, "r²SCAN": -0.001, "PBEsol": 0.0}, "isotropic_a_MHz": {"HSE06": -0.22, "DD-PBE0": -0.23, "r²SCAN": -0.28, "PBEsol": -0.14}, "core's_part_of_a_in_HSE06_MHz": 0.01, "axial_b_MHz": {"HSE06": 0.09, "DD-PBE0": 0.09, "r²SCAN": 0.08, "PBEsol": 0.07}, "principal_values_in_HSE06_MHz": [-0.32, -0.3, -0.05], "axis_of_b_in_HSE06": "-0.52 0.78 0.34", "quadrupole_coupling_eQVzz/h_MHz": {"HSE06": -6.86, "DD-PBE0": -6.86, "r²SCAN": -6.9, "PBEsol": -6.54}, "η_in_HSE06": 0.93}, {"nucleus": "⁷³Ge", "count": 1, "role": "the defect's own", "place_Å": "-0.62 -0.97 -0.01", "from_the_nearest_atom_with_the_most_spin_Å": 3.73, "neighbours": "4 N at 1.80 to 1.87 Å", "spin_on_each_atom": {"HSE06": 0.0, "DD-PBE0": 0.0, "r²SCAN": 0.0, "PBEsol": 0.0}, "isotropic_a_MHz": {"HSE06": -0.03, "DD-PBE0": -0.03, "r²SCAN": -0.05, "PBEsol": 0.01}, "axial_b_MHz": {"HSE06": -0.05, "DD-PBE0": -0.05, "r²SCAN": -0.05, "PBEsol": -0.04}, "principal_values_in_HSE06_MHz": [-0.12, 0.02, 0.01], "quadrupole_coupling_eQVzz/h_MHz": {"HSE06": -42.9, "DD-PBE0": -42.9, "r²SCAN": -41.2, "PBEsol": -39.8}, "η_in_HSE06": 0.59}, {"nucleus": "¹⁴N", "count": 1, "role": "the one with the most spin in HSE06", "place_Å": "-1.11 2.35 1.64", "neighbours": "2 Si at 1.69 Å", "spin_on_each_atom": {"HSE06": 0.795, "DD-PBE0": 0.797, "r²SCAN": 0.744, "PBEsol": 0.601}, "spin_in_its_sphere_in_HSE06": {"s": 0.022, "p": 0.509}, "isotropic_a_MHz": {"HSE06": 32.9, "DD-PBE0": 32.7, "r²SCAN": 52.6, "PBEsol": 20.4}, "core's_part_of_a_in_HSE06_MHz": -36.4, "axial_b_MHz": {"HSE06": 36.8, "DD-PBE0": 36.9, "r²SCAN": 35.2, "PBEsol": 27.6}, "principal_values_in_HSE06_MHz": [107, -4.57, -3.23], "axis_of_b_in_HSE06": "0.69 -0.36 -0.62", "quadrupole_coupling_eQVzz/h_MHz": {"HSE06": 5.47, "DD-PBE0": 5.49, "r²SCAN": 5.06, "PBEsol": 3.85}, "η_in_HSE06": 0.61}, {"nucleus": "²⁹Si", "count": 1, "place_Å": "-1.15 4.03 1.43", "from_the_nearest_atom_with_the_most_spin_Å": 1.69, "neighbours": "4 N at 1.69 to 1.75 Å", "spin_on_each_atom": {"HSE06": 0.0, "DD-PBE0": 0.0, "r²SCAN": -0.004, "PBEsol": 0.001}, "spin_in_its_sphere_in_HSE06": {"s": -0.003, "p": -0.008, "d": 0.008}, "isotropic_a_MHz": {"HSE06": 27.4, "DD-PBE0": 27.3, "r²SCAN": 27.9, "PBEsol": 19.7}, "axial_b_MHz": {"HSE06": -1.58, "DD-PBE0": -1.59, "r²SCAN": -1.19, "PBEsol": -1.09}, "principal_values_in_HSE06_MHz": [29.7, 28.2, 24.2], "axis_of_b_in_HSE06": "0.23 0.92 -0.33"}, {"nucleus": "²⁹Si", "count": 1, "place_Å": "-0.97 1.29 2.94", "from_the_nearest_atom_with_the_most_spin_Å": 1.69, "neighbours": "4 N at 1.69 to 1.74 Å", "spin_on_each_atom": {"HSE06": 0.011, "DD-PBE0": 0.011, "r²SCAN": 0.007, "PBEsol": 0.011}, "spin_in_its_sphere_in_HSE06": {"s": -0.003, "p": -0.004, "d": 0.01}, "isotropic_a_MHz": {"HSE06": 24.3, "DD-PBE0": 24.2, "r²SCAN": 25.2, "PBEsol": 17.3}, "axial_b_MHz": {"HSE06": -2.58, "DD-PBE0": -2.59, "r²SCAN": -2.38, "PBEsol": -2.07}, "principal_values_in_HSE06_MHz": [27.3, 26.5, 19.1], "axis_of_b_in_HSE06": "-0.50 0.78 -0.37"}, {"nucleus": "¹⁴N", "count": 1, "place_Å": "-2.00 4.44 2.91", "from_the_nearest_atom_with_the_most_spin_Å": 2.6, "neighbours": "3 Si at 1.74 to 1.75 Å", "spin_on_each_atom": {"HSE06": 0.091, "DD-PBE0": 0.09, "r²SCAN": 0.102, "PBEsol": 0.111}, "spin_in_its_sphere_in_HSE06": {"s": 0.005, "p": 0.065}, "isotropic_a_MHz": {"HSE06": 11.3, "DD-PBE0": 11.3, "r²SCAN": 13.1, "PBEsol": 8.36}, "core's_part_of_a_in_HSE06_MHz": -4.93, "axial_b_MHz": {"HSE06": 5.18, "DD-PBE0": 5.15, "r²SCAN": 5.76, "PBEsol": 5.85}, "principal_values_in_HSE06_MHz": [21.7, 6.16, 6.08], "axis_of_b_in_HSE06": "0.03 0.92 0.40", "quadrupole_coupling_eQVzz/h_MHz": {"HSE06": -1.92, "DD-PBE0": -1.93, "r²SCAN": -1.77, "PBEsol": -1.54}, "η_in_HSE06": 0.19}, {"nucleus": "¹⁴N", "count": 1, "place_Å": "-0.89 2.30 -1.52", "from_the_nearest_atom_with_the_most_spin_Å": 3.17, "neighbours": "2 Si at 1.63 Å", "spin_on_each_atom": {"HSE06": 0.026, "DD-PBE0": 0.026, "r²SCAN": 0.049, "PBEsol": 0.092}, "spin_in_its_sphere_in_HSE06": {"s": 0.002, "p": 0.018}, "isotropic_a_MHz": {"HSE06": 6.34, "DD-PBE0": 6.27, "r²SCAN": 10.5, "PBEsol": 14.2}, "core's_part_of_a_in_HSE06_MHz": -1.19, "axial_b_MHz": {"HSE06": 1.38, "DD-PBE0": 1.36, "r²SCAN": 2.41, "PBEsol": 4.1}, "principal_values_in_HSE06_MHz": [9.1, 4.99, 4.92], "axis_of_b_in_HSE06": "0.09 -0.29 0.95", "quadrupole_coupling_eQVzz/h_MHz": {"HSE06": 0.88, "DD-PBE0": 0.89, "r²SCAN": 0.76, "PBEsol": 0.67}, "η_in_HSE06": 0.6}, {"nucleus": "¹⁴N", "count": 1, "place_Å": "0.43 0.27 2.81", "from_the_nearest_atom_with_the_most_spin_Å": 2.84, "neighbours": "3 Si at 1.73 to 1.75 Å", "spin_on_each_atom": {"HSE06": 0.021, "DD-PBE0": 0.021, "r²SCAN": 0.025, "PBEsol": 0.03}, "spin_in_its_sphere_in_HSE06": {"s": 0.001, "p": 0.016}, "isotropic_a_MHz": {"HSE06": 2.93, "DD-PBE0": 2.93, "r²SCAN": 3.31, "PBEsol": 2.35}, "core's_part_of_a_in_HSE06_MHz": -1.14, "axial_b_MHz": {"HSE06": 1.32, "DD-PBE0": 1.31, "r²SCAN": 1.53, "PBEsol": 1.63}, "principal_values_in_HSE06_MHz": [5.56, 1.66, 1.57], "axis_of_b_in_HSE06": "0.38 -0.49 0.78", "quadrupole_coupling_eQVzz/h_MHz": {"HSE06": -1.96, "DD-PBE0": -1.97, "r²SCAN": -1.88, "PBEsol": -1.71}, "η_in_HSE06": 0.1}], "agreement_between_methods": {"about": "Each is against HSE06. The overlap is 1 − Σ|s − s′|/Σ(|s| + |s′|) over all atoms, and is 1 where their spins are the same. The counts and the mean are over the shells above that have a principal value of 5 MHz or more in HSE06, and the mean is of the changes' sizes, in the principal value whose axis lies nearest to that of HSE06's largest. DD-PBE0 has nearly HSE06's share of exact exchange in this host, so their agreement is little test.", "DD-PBE0": {"overlap_of_the_atoms'_spins": 1.0, "shells_with_the_same_sign_of_a": "6 of 6", "same_strongest_shell": true, "mean_change_in_the_largest_principal_value_percent": 0}, "r²SCAN": {"overlap_of_the_atoms'_spins": 0.94, "shells_with_the_same_sign_of_a": "6 of 6", "same_strongest_shell": true, "mean_change_in_the_largest_principal_value_percent": 19}, "PBEsol": {"overlap_of_the_atoms'_spins": 0.8, "shells_with_the_same_sign_of_a": "6 of 6", "same_strongest_shell": true, "mean_change_in_the_largest_principal_value_percent": 40}}, "host_crystal": {"space_group": "P6_3/m", "primitive_cell_Å": ["0.0000 0.0000 -2.9061", "3.8027 -6.5865 0.0000", "-7.6055 0.0000 0.0000"], "supercell_matrix": [[0, 2, 1], [0, 1, -1], [-4, -1, 0]], "nearest_image_Å": 13.2}, "run_times": ["a rough start in PBEsol or PBEsol+U, an HSE06 relaxation, and the couplings in HSE06 and then in the three other methods, in VASP (167 atoms): 4,479 s on 16 vCPUs (AMD EPYC)."]}